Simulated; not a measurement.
{"what": "The passage of one Fe atom through monolayer 1H-WS₂ with two neighbouring empty S columns.", "series": ["Metals through monolayer 1H-WS₂ with two neighbouring empty S columns (the metal changes)", "Fe through openings in monolayer 1H-WS₂ (the opening changes)"], "method": "Plane-wave PAW DFT in our DFT code, with a smooth cutoff about 510 eV, Gaussian smearing of 0.01 eV, a dipole correction and a search for lower electronic states at each minimum and top. Structures, and every value that names no other method, are from r²SCAN+rVV10 on Γ alone, at its own lattice constant. The values of HSE06+rVV10, rev-vdW-DF2, RPBE are single points at those structures, and not their own minima or saddles. HSE06's rVV10 has our DFT code's own fitted damping. RPBE has no dispersion. Each value under energies includes the change that r²SCAN+rVV10 gave on a Γ-centred 3×3 k-mesh. The periodic cell is neutral, with one guest, and the sheet free-standing, with no substrate, metal film or field. Energies are static, with no zero-point or thermal terms, and with collinear spin and no spin–orbit coupling.", "search": "The learned potential PET-MAD-S 1.6 proposed the structures: it dropped the atom on up to ten spots of each face (or of one, where they're alike) and put it at 16 random places in the sheet, all within 3.0 Å of the defect's middle, and relaxed 14 ways through, of which 2 had their minima relaxed in DFT. The minima and tops given here were then relaxed in r²SCAN+rVV10, with every atom free and the cell fixed, the tops by a climbing elastic band. The atom was also dropped into the widest channel, and straight over the potential's best landing, in r²SCAN+rVV10 itself. The path is the lowest over all those hops, which may be joined through copies by symmetry. Hops that looked far lower than the highest weren't climbed. No path was tried on which the atom stays behind in place of one of the sheet's, so a lower route may exist.", "lab_check": "The barriers are unchecked, as we found no measured one for a metal's passage through a known opening. Against related measurements, mostly on supported sheets or bulk crystals, r²SCAN+rVV10 missed two of our marks. Taking a top under the free atom's energy plus 0.3 eV as passable, it gave 4 of 5 reported outcomes (3 of them inferred with DFT's help), but not the only one that was blocked, Au at bilayer silica. For K on graphene it gave a binding 46% (0.46 eV) stronger, and a height just over 7% lower, than those on graphite, against marks of 25% and 7%. It met our marks on 6 bond lengths in graphene's holes (1.2% off on average; 4 are EXAFS fits of N-doped carbon powders) and on adatoms' sites and magnetism (5 of 6 right, but not Co's site).", "known_errors": "The search can miss a lower path or minimum. A second one, with other random starts and twice the effort, moved 5 of 58 random cases' barriers by over 0.1 eV: one down by 0.4 eV (53%), and four up by 8 to 14%. Another learned potential led DFT to a barrier over 0.1 eV lower in 2 of 27 (by 4 to 5%), and to such a deeper minimum in 1 of 28 (by 7% of its binding). Cells about twice as large moved 10 barriers by 0.05 eV on average (1.5% of their mean, but 45% of the smallest), and their binding energies by up to 7%, though the cases that depend most on the k-mesh weren't among them. In 4 cases VASP, on the same structures, differed by up to 0.02 eV in the barrier (at most 8%) and up to 0.13 eV in the binding energy (29% of that one).", "definitions": "A minimum counts if the guest has pulled none of the sheet's atoms from its place and lies within 3.8 Å of the defect's axis, or else only where no other was found. A landing is the lowest such one that an atom dropped from that side relaxed into, which can lie within the sheet, or at which the proposed paths stopped at over 2.1 Å from the middle on that side, if the way from there has the same top. A barrier is the path's top over that landing, so it leaves out the energy to get away again afterwards. The binding energy is the free atom's and the empty sheet's, less that of the deepest minimum that counts, which needn't lie on the path. A height is over the sheet's middle plane, as that lies about the atom. The solid metal is bcc Fe.", "empty_sheet": {"cell": "W27S50", "unstrained_lattice_constant_A": 3.17, "faces_are_alike": true, "widest_straight_channel_radius_to_the_nuclei_A": 1.65, "cell_moment_muB": {"r²SCAN+rVV10": 0.0, "HSE06+rVV10": 0.0, "rev-vdW-DF2": 0.0, "RPBE": 0.0}, "highest_filled_and_lowest_empty_level_from_the_upper_vacuum_eV": {"r²SCAN+rVV10": [-5.85, -5.03], "HSE06+rVV10": [-6.12, -4.89]}, "about": "This is the lowest form that was found from starts near the plain cut. One whose atoms have hopped to other sites could be lower.", "largest_move_as_the_opening_relaxed_A": 0.28}, "free_atom_moment_muB": {"r²SCAN+rVV10": 4.0, "HSE06+rVV10": 4.0, "rev-vdW-DF2": 4.0, "RPBE": 4.0}, "outcome": "In r²SCAN+rVV10 the cell's moment is 4 μB at the upper landing and 2 at the top, so the barrier assumes that the spin changes freely on the way.", "energies": {"barrier_from_above_eV": {"r²SCAN+rVV10": 2.33, "HSE06+rVV10": 2.91, "rev-vdW-DF2": 1.77, "RPBE": 2.21}, "binding_energy_eV": {"r²SCAN+rVV10": 4.08, "HSE06+rVV10": 3.6, "rev-vdW-DF2": 3.97, "RPBE": 3.24}, "top_over_the_free_atom_eV": {"r²SCAN+rVV10": -1.75, "HSE06+rVV10": -0.69, "rev-vdW-DF2": -2.2, "RPBE": -1.04}, "deepest_minimum_over_the_solid_metal_eV": {"r²SCAN+rVV10": 0.8}, "top_over_the_solid_metal_eV": {"r²SCAN+rVV10": 3.13}, "deepest_minimum_over_an_adatom_on_the_perfect_sheet_eV": {"r²SCAN+rVV10": -2.43, "HSE06+rVV10": -2.97, "rev-vdW-DF2": -2.02, "RPBE": -2.03}, "top_over_an_adatom_on_the_perfect_sheet_eV": {"r²SCAN+rVV10": -0.1, "HSE06+rVV10": -0.06, "rev-vdW-DF2": -0.25, "RPBE": 0.18}}, "agreement": {"barrier_from_above": "The 4 functionals span 1.14 eV (49% of r²SCAN+rVV10's value), and agree on the sign.", "binding_energy": "The 4 functionals span 0.84 eV (21% of r²SCAN+rVV10's value), and agree on the sign.", "top_over_the_free_atom": "The 4 functionals span 1.51 eV (86% of r²SCAN+rVV10's value), and agree on the sign."}, "rates": {"about": "log₁₀ of the passages a second of an atom at the upper landing, by Arrhenius's law with an assumed, and not calculated, attempt frequency of 10¹³ per second. It leaves out getting away on the far side, and the atom's leaving by easier ways.", "at_100_C": {"r²SCAN+rVV10": -18.5, "HSE06+rVV10": -26.3, "rev-vdW-DF2": -10.9, "RPBE": -16.8, "spread_in_decades": 15.4}, "at_400_C": {"r²SCAN+rVV10": -4.4, "HSE06+rVV10": -8.8, "rev-vdW-DF2": -0.3, "RPBE": -3.5, "spread_in_decades": 8.5}}, "landing_from_above": {"height_A": 1.73, "nearest_neighbours_A": {"W": [2.48, 2.51, 2.64], "S": [2.5]}, "guest_hirshfeld_moment_muB": 3.12, "guest_bader_charge_e": 0.4, "largest_move_of_a_sheet_atom_A": 0.32, "cell_moment_muB": {"r²SCAN+rVV10": 4.0, "HSE06+rVV10": 4.0, "rev-vdW-DF2": 4.0, "RPBE": 4.0}, "highest_filled_and_lowest_empty_level_from_the_upper_vacuum_eV": {"r²SCAN+rVV10": [-5.23, -4.73], "HSE06+rVV10": [-5.53, -4.6]}}, "top_of_the_path": {"height_A": 0.0, "nearest_neighbours_A": {"W": [2.15, 2.17, 2.55, 2.61]}, "guest_hirshfeld_moment_muB": 2.0, "guest_bader_charge_e": -0.11, "largest_move_of_a_sheet_atom_A": 0.78, "cell_moment_muB": {"r²SCAN+rVV10": 2.0, "HSE06+rVV10": 2.0, "rev-vdW-DF2": 2.0, "RPBE": 2.0}, "highest_filled_and_lowest_empty_level_from_the_upper_vacuum_eV": {"r²SCAN+rVV10": [-5.66, -5.26], "HSE06+rVV10": [-5.97, -5.25]}, "energy_of_bending_the_sheet_alone_eV": 2.79}, "path": {"about": "From above to below, in r²SCAN+rVV10, without the finer mesh. Energies count from the landing from above, and the images' include the smearing's entropy.", "steps": [{"minimum_eV": 0.0, "height_A": 1.73, "nearest_neighbours_A": {"W": [2.48, 2.51, 2.64], "S": [2.5]}}, {"hop": "climbed", "top_eV": 2.34, "images_height_A": [1.73, 1.47, 1.03, 0.52, 0.0, -0.71, -1.33, -1.73], "images_eV": [0.0, 0.23, 1.03, 1.88, 2.34, 1.6, 0.45, 0.0], "images_cell_moment_muB": [4.0, 4.0, 4.0, 2.0, 2.0, 2.0, 4.0, 4.0]}, {"minimum_eV": 0.0, "height_A": -1.73, "nearest_neighbours_A": {"W": [2.48, 2.51, 2.64], "S": [2.5]}}], "crosses_this_far_from_the_axis_A": 1.7, "higher_paths_tops_eV": [2.44]}, "structures": {"about": "Cartesian positions in Å, from r²SCAN+rVV10, of the guest and of 24 of the sheet's atoms about its way.", "cell": [[14.265, 8.236, 0.0], [-14.265, 8.236, 0.0], [0.0, 0.0, 17.0]], "empty": ["W 3.91 -3.17 0.00", "W 2.15 -0.56 0.00", "S 3.81 -1.35 1.55", "S 3.81 -1.35 -1.55", "S -3.83 1.38 1.56", "S -3.83 1.38 -1.56", "W -0.69 -0.40 0.00", "W -2.21 2.18 0.00", "W 0.59 2.14 0.00", "S 2.17 1.25 1.56", "S 2.17 1.25 -1.56", "S 0.74 3.97 1.55", "S 0.74 3.97 -1.55", "W 3.87 2.24 0.00", "W -2.27 -3.11 0.00", "S -0.72 -4.00 1.56", "S -0.72 -4.00 -1.56", "W 0.79 -3.00 0.00", "S 2.30 -4.03 1.55", "S 2.30 -4.03 -1.55", "S -3.90 -4.06 -1.55", "W -3.83 -0.41 0.00", "S -2.14 -1.23 1.59", "S -2.14 -1.23 -1.59"], "landing_from_above": ["Fe 0.32 -1.36 1.72", "W 3.94 -3.19 0.01", "W 2.21 -0.58 0.05", "S 3.87 -1.37 1.59", "S 3.84 -1.37 -1.54", "S -3.87 1.39 1.54", "S -3.88 1.39 -1.58", "W -0.85 -0.14 -0.11", "W -2.27 2.18 -0.02", "W 0.63 2.14 0.03", "S 2.21 1.27 1.60", "S 2.18 1.24 -1.52", "S 0.74 3.99 1.57", "S 0.75 3.97 -1.53", "W 3.88 2.23 0.02", "W -2.29 -3.09 -0.01", "S -0.72 -3.99 1.57", "S -0.72 -4.01 -1.57", "W 0.86 -3.09 -0.02", "S 2.35 -4.09 1.55", "S 2.38 -4.07 -1.59", "S -3.90 -4.06 -1.55", "W -3.89 -0.42 -0.02", "S -2.18 -1.19 1.57", "S -2.24 -1.25 -1.63"], "top_of_the_path": ["Fe -0.13 -1.66 0.00", "W 3.93 -3.24 0.00", "W 2.16 -0.54 0.00", "S 3.77 -1.38 1.54", "S 3.77 -1.38 -1.54", "S -3.92 1.43 1.56", "S -3.92 1.43 -1.56", "W -0.98 0.32 0.00", "W -2.38 2.39 0.00", "W 0.63 2.33 0.00", "S 2.20 1.30 1.53", "S 2.20 1.30 -1.53", "S 0.74 4.07 1.59", "S 0.74 4.07 -1.59", "W 3.89 2.25 0.00", "W -2.29 -3.14 0.00", "S -0.73 -4.15 1.58", "S -0.73 -4.15 -1.58", "W 0.98 -3.52 0.00", "S 2.48 -4.25 1.64", "S 2.48 -4.25 -1.64", "S -3.88 -4.06 -1.56", "W -3.88 -0.40 0.00", "S -2.11 -1.13 1.57", "S -2.11 -1.13 -1.57"]}, "run_times": ["relaxation with r²SCAN+rVV10 in our DFT code (3 atoms): 5 s on 8 vCPUs (AMD EPYC).", "starting structures, relaxed by the learned potential PET-MAD-S 1.6 (77 atoms): 58 s on 4 vCPUs (AMD EPYC).", "r²SCAN+rVV10 relaxations in our DFT code, with searches for lower electronic states, 23 runs (77 to 78 atoms): 67 to 919 s each on 16 vCPUs (AMD EPYC, Intel Xeon).", "a search for resting places and paths, by the learned potential PET-MAD-S 1.6 (78 atoms): 1,487 s on 8 vCPUs (Intel Xeon).", "r²SCAN+rVV10 climbing elastic band in our DFT code, with a search for lower electronic states at its top, 2 runs (78 atoms): 1,639 to 3,262 s each on 16 vCPUs (AMD EPYC, Intel Xeon).", "single points in our DFT code, with searches for lower electronic states, by r²SCAN+rVV10, rev-vdW-DF2, RPBE, 4 runs (1 to 78 atoms): 396 to 672 s each on 16 vCPUs (AMD EPYC, Intel Xeon).", "HSE06+rVV10 single point in our DFT code, started from r²SCAN+rVV10's, with searches for lower electronic states, 2 runs (78 atoms): 38 to 40 s each on one H100.", "single points in our DFT code, with searches for lower electronic states, by r²SCAN+rVV10 (77 atoms): 662 s on 16 vCPUs (AMD EPYC).", "HSE06+rVV10 single point in our DFT code, started from r²SCAN+rVV10's, with searches for lower electronic states, 2 runs (1 to 77 atoms): 28 to 34 s each on one H200.", "r²SCAN+rVV10 relaxation of the solid metal in our DFT code (1 atoms): 9 s on 8 vCPUs (AMD EPYC)."]}